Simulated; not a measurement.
{"formula": "CaF2", "space_group": "Fm-3m", "property": "a dopant's or impurity's charge states, levels and formation energy", "of": {"defect": "W on Ca's site"}, "series": ["Guests on Ca's site in CaF2 (Fm-3m)", "W on Ca's site in different crystals"], "results": {"r²SCAN": {"method": {"name": "r²SCAN supercell at one k-point, searched from several starting structures in PBEsol, corrected for its size, and set against HSE06's band edges, with the energies of the states that are stable or nearly so from a larger supercell of 117 atoms", "program": "VASP 6.6.1 for the supercells and the alignment of the band edges, and our DFT code for the host's permittivities, gap in HSE06 and competing phases, with our own scripts for the search, the relaxations and the size correction", "known_error": "As it's run here, against 33 measured levels of 4d and 5d metals on a site (21 in Si or Ge), this method was 0.18 eV off on average, or 14% of the gap (35% at worst), and mostly too high, where guessing mid-gap is 26% off. Any that it didn't find in the gap (5) count as at its edge. That passed our mark. The tests of the method as it's run here weren't blind: the calculation, and our rules for which values count, were refined after results on those cases had been seen, though nothing was fitted to them. Formation energies were checked only for 8 interstitial 3d metals in Si, and were 0.43 eV (16%) from measured ones on average, and mostly too low.", "formation_energies": "They are VASP's, all lowered by 0.28 eV, which is our DFT code's difference from it on single points at a charge of +2, each with its own elements. That is because VASP's PAW files here are lighter. At a charge of +4 the shifted energy still lies about 0.57 eV above our DFT code's."}, "values": {"host_band_gap_in_HSE06_eV": 9.44, "stable_charges": [4, 3, 2, 1, 0], "further_charges_may_be_stable": true, "transition_levels": [{"charges": "+4/+3", "above_valence_band_eV": 1.55, "below_conduction_band_eV": 7.89}, {"charges": "+3/+2", "above_valence_band_eV": 3.01, "below_conduction_band_eV": 6.44}, {"charges": "+2/+1", "above_valence_band_eV": 5.62, "below_conduction_band_eV": 3.82}, {"charges": "+1/0", "above_valence_band_eV": 7.54, "below_conduction_band_eV": 1.91}], "formation_energy_with_fermi_level_at_valence_band_top_eV": {"+4": -13.16, "+3": -11.61, "+2": -8.6, "+1": -2.98, "0": 4.56}, "formation_energy_with_fermi_level_in_mid_gap_eV": 0.84, "growth_for_these_energies": {"favours_the_defect": "most", "chemical_potentials_from_elements_at_0_K_eV": {"W": 0.0, "Ca": -5.96}, "in_equilibrium_with": ["elemental W", "solid WF₆ from the Materials Project"]}, "unpaired_electrons": {"+4": 0, "+3": 1, "+2": 2, "+1": 3, "0": 0}, "capture_of_a_carrier": {"charge_before": 1, "captures": "hole", "zero_phonon_line_eV": 5.62, "relaxation_energy_eV": 2.73, "mean_phonon_energy_meV": 37, "huang_rhys_factor": 72.7, "classical_barrier_to_nonradiative_capture_eV": 0.77, "emission_peak_if_radiative_eV": 2.9, "emission_width_at_300_K_eV": 0.96}}, "bader_charges": {"method": "Bader's partition of r²SCAN's density in our DFT code, on VASP's structures and spins, in units of e. They are usually much smaller than formal charges.", "by_the_cell's_charge": {"+4": {"guest": 3.56, "atom_that_it_replaces": 1.69, "nearest_neighbours": [{"element": "F", "count": 8, "mean_charge": -0.67, "in_the_perfect_crystal": -0.85}]}, "+3": {"guest": 3.16, "atom_that_it_replaces": 1.69, "nearest_neighbours": [{"element": "F", "count": 8, "mean_charge": -0.73, "in_the_perfect_crystal": -0.85}]}, "+2": {"guest": 2.71, "atom_that_it_replaces": 1.69, "nearest_neighbours": [{"element": "F", "count": 8, "mean_charge": -0.77, "in_the_perfect_crystal": -0.85}]}, "+1": {"guest": 2.18, "atom_that_it_replaces": 1.69, "nearest_neighbours": [{"element": "F", "count": 6, "mean_charge": -0.8, "in_the_perfect_crystal": -0.85}]}, "0": {"guest": 1.54, "atom_that_it_replaces": 1.69, "nearest_neighbours": [{"element": "F", "count": 8, "mean_charge": -0.83, "in_the_perfect_crystal": -0.85}]}}}, "second_code": {"method": "Our DFT code repeated the stable states in r²SCAN as single points on VASP's structures and spins, with its own PAW files and its own energies of the elements. It then searched each for a lower electronic state, with the spin free and the atoms held. The structures, the band edges, any change in a larger supercell and any hydrogen-like estimate are taken from the first calculation, so those aren't checked.", "levels_above_valence_band": {"(+4/+3)": {"VASP_eV": 1.55, "dft_eV": 1.82, "difference_as_percent_of_the_gap": 2.8}, "(+3/+2)": {"VASP_eV": 3.01, "dft_eV": 3.31, "difference_as_percent_of_the_gap": 3.2}, "(+2/+1)": {"VASP_eV": 5.62, "dft_eV": 5.72, "difference_as_percent_of_the_gap": 1.0}, "(+1/0)": {"VASP_eV": 7.54, "dft_eV": 7.76, "difference_as_percent_of_the_gap": 2.3}}, "formation_energy_from_the_elements_in_mid_gap": {"VASP_eV": 7.08, "dft_eV": 6.8, "difference_as_percent": -3.9}, "search_by_charge": {"+4": "It found no state more than 0.05 eV lower.", "+3": "It found no state more than 0.05 eV lower.", "+2": "It found no state more than 0.05 eV lower.", "+1": "It found no state more than 0.05 eV lower.", "0": "It found no state more than 0.05 eV lower."}}, "g0w0": {"method": "Our DFT code ran G₀W₀ from r²SCAN, without spin–orbit coupling, on the host's own cell, with a k-mesh of 4×4×4, and on the defect's closed shells, with the supercell's 60 sites and one k-point. A closed shell's quasiparticle gives the level with the atoms held, and our own code corrects that for the cell's size, taking its charge as a point. VASP's energy of the relaxation that follows is added where an electron leaves, and subtracted where one arrives. A level that takes several electrons at once is the mean of its steps. These levels weren't converged in the cell's size or checked against measurements, and a d or f level can depend strongly on the functional from which G₀W₀ starts.", "host's_gap_eV": 11.57, "levels": {"(+4/+3)": {"r²SCAN's_level_as_percent_of_HSE06's_gap": 16, "G₀W₀'s_level_above_its_valence_band_eV": 2.69, "as_percent_of_its_gap": 23, "steps": [{"from_charge": 4, "to_charge": 3, "G₀W₀'s_level_with_the_atoms_held_eV": 4.54, "r²SCAN's_relaxation_energy_in_the_first_supercell_eV": 1.5, "change_in_a_larger_supercell_eV": -0.35}]}}}}, "HSE06": {"method": {"name": "HSE06 supercell at one k-point, with the atoms relaxed from where r²SCAN left them after a search in PBEsol, and corrected for its size, with r²SCAN's changes of energy in a larger supercell of 117 atoms", "program": "Our DFT code, after the semilocal runs in VASP 6.6.1, with our own scripts for the search, the relaxations and the size correction", "known_error": "As it's run here, against 33 measured levels of 4d and 5d metals on a site (21 in Si or Ge), this method was 0.12 eV off on average, or 10% of the gap (32% at worst), and mostly too high, where guessing mid-gap is 26% off. Any that it didn't find in the gap (6) count as at its edge. That passed our mark. The tests of the method as it's run here weren't blind: the calculation, and our rules for which values count, were refined after results on those cases had been seen, though nothing was fitted to them."}, "values": {"host_band_gap_eV": 9.44, "stable_charges": [4, 3, 2, 1, 0], "further_charges_may_be_stable": true, "transition_levels": [{"charges": "+4/+3", "above_valence_band_eV": 1.7, "below_conduction_band_eV": 7.74}, {"charges": "+3/+2", "above_valence_band_eV": 3.26, "below_conduction_band_eV": 6.18}, {"charges": "+2/+1", "above_valence_band_eV": 5.77, "below_conduction_band_eV": 3.68}, {"charges": "+1/0", "above_valence_band_eV": 7.87, "below_conduction_band_eV": 1.58}], "capture_of_a_carrier": {"charge_before": 1, "captures": "hole", "zero_phonon_line_eV": 5.77, "relaxation_energy_eV": 2.72, "mean_phonon_energy_meV": 38, "huang_rhys_factor": 71.9, "classical_barrier_to_nonradiative_capture_eV": 0.85, "emission_peak_if_radiative_eV": 3.05, "emission_width_at_300_K_eV": 0.96}}}, "DD-RSH-CAM": {"method": {"name": "DD-RSH-CAM supercell at one k-point, with the atoms relaxed from where r²SCAN left them after a search in PBEsol, and corrected for its size, with r²SCAN's changes of energy in a larger supercell of 117 atoms", "program": "Our DFT code, after the semilocal runs in VASP 6.6.1, with our own scripts for the search, the relaxations and the size correction", "known_error": "As it's run here, against 31 measured levels of 4d and 5d metals on a site (21 in Si or Ge), this method was 0.17 eV off on average, or 13% of the gap (32% at worst), and mostly too high, where guessing mid-gap is 25% off. Any that it didn't find in the gap (6) count as at its edge. That passed our mark. It gave no value for 2 more. The tests of the method as it's run here weren't blind: the calculation, and our rules for which values count, were refined after results on those cases had been seen, though nothing was fitted to them."}, "values": {"host_band_gap_eV": 13.34, "stable_charges": [4, 3, 2, 1, 0], "further_charges_may_be_stable": true, "transition_levels": [{"charges": "+4/+3", "above_valence_band_eV": 4.03, "below_conduction_band_eV": 9.31}, {"charges": "+3/+2", "above_valence_band_eV": 5.79, "below_conduction_band_eV": 7.55}, {"charges": "+2/+1", "above_valence_band_eV": 8.36, "below_conduction_band_eV": 4.99}, {"charges": "+1/0", "above_valence_band_eV": 10.9, "below_conduction_band_eV": 2.44}], "capture_of_a_carrier": {"charge_before": 3, "captures": "electron", "zero_phonon_line_eV": 7.55, "relaxation_energy_eV": 3.42, "mean_phonon_energy_meV": 51, "huang_rhys_factor": 66.5, "classical_barrier_to_nonradiative_capture_eV": 1.25, "emission_peak_if_radiative_eV": 4.13, "emission_width_at_300_K_eV": 1.13}}}}, "agreement": "The functionals r²SCAN, HSE06 and DD-RSH-CAM agree that this defect can turn positive (a donor level), and that it is stable at a charge of +4, +3, +2, +1 and 0. A level counts here however deep it is, and needn't dope the crystal. Further charges may be stable in each. Of the levels that can be compared, (+4/+3) differs most: r²SCAN, HSE06 and DD-RSH-CAM put it 16%, 18% and 30% of the way up their gaps, and differ by 14% of the gap. These results aren't independent: the hybrids start from r²SCAN's structures and spins, or from each other's, and try no other charge, and r²SCAN takes HSE06's band edges.", "formation_energy_from_the_elements_in_mid_gap": {"about": "The guest comes from its element at 0 K, and any atom that it replaces returns to its own, so no compound limits their chemical potentials. The Fermi level is in the middle of HSE06's gap, and each method has its own lowest charge there. The elements have r²SCAN's structures and magnetic orders in each method, but for weak moments and moves worth under 0.05 eV, and any change that r²SCAN found in a larger supercell is added in each. Unless it's noted otherwise, the r²SCAN and rev-vdW-DF2 values are VASP's, shifted by our DFT code's difference from it on single points in r²SCAN. The HSE06 value comes from the same code and supercells as its levels, with no dispersion forces. The rev-vdW-DF2 value comes from single points in VASP on r²SCAN's structures and spins, at each charge within 0.5 eV of the lowest in r²SCAN. HSE06's and rev-vdW-DF2's formation energies haven't been checked against measurements. HSE06's value rests on elemental W, and a hybrid is poorly suited to a metal with partly filled d bands. The shift of VASP's values is 0.28 eV downwards.", "r²SCAN": {"program": "VASP, shifted towards our DFT code", "charge": 2, "energy_eV": 6.8}, "HSE06": {"program": "our DFT code", "charge": 2, "energy_eV": 6.44, "by_charge_with_fermi_level_at_valence_band_top_eV": {"+4": -7.96, "+3": -6.26, "+2": -3.0, "+1": 2.76, "0": 10.63}}, "rev-vdW-DF2": {"program": "VASP, shifted towards our DFT code", "charge": 2, "energy_eV": 7.25}, "agreement": {"on_the_sign": "they agree", "spread_eV": 0.81, "spread_as_percent_of_the_mean_size": 12}}, "explaining_quantities": {"about": "These are for the first supercell, and the charges that came out stable, except those whose energy is only an estimate. Each functional relaxes from the last one's structure, and stops once it's predicted to gain under 8 meV more (16 in r²SCAN, after its first step), so distances may be a few hundredths of an Å off its own minimum, or still the last one's. One k-point can split bonds that should be equal, by as much as 6% for a soft centre in a narrow gap, and so a splitting of that size doesn't show a real distortion. A guest's move off its site may be false too. Orbitals are Kohn–Sham ones at the supercell's one k-point, which misses the band edges, and count from that functional's own valence-band top with no correction for the cell's charge, so they aren't transition levels. The nearest atoms needn't all be bonded.", "host_band_edges_on_r²SCAN's_structure_with_the_mean_potentials_aligned": {"r²SCAN": {"valence_band_top_eV": 0.0, "conduction_band_bottom_eV": 8.04}, "HSE06": {"valence_band_top_eV": -1.04, "conduction_band_bottom_eV": 8.41}}, "host_static_permittivity_in_r²SCAN_principal_values": [7.2, 7.2, 7.2], "r²SCAN": {"moments_and_shares": "within VASP's atomic spheres", "nearest_atoms_of_the_replaced_atom_Å": {"F": [2.35, 2.35, 2.35, 2.35, 2.35, 2.35, 2.35, 2.35]}, "by_charge": {"+4": {"nearest_atoms_Å": {"F": [1.9, 1.9, 1.91, 1.91, 1.98, 1.98, 1.98, 1.98]}, "guest_off_its_site_Å": 0.03, "largest_move_of_a_host_atom_Å": 0.85, "the_cell's_moment_μB": 0, "highest_filled_orbital": {"eV": -0.24, "percent_on_the_guest": 0}, "lowest_empty_orbital": {"eV": 2.54, "percent_on_the_guest": 78}}, "+3": {"nearest_atoms_Å": {"F": [1.99, 1.99, 1.99, 1.99, 2.0, 2.0, 2.0, 2.0]}, "guest_off_its_site_Å": 0.03, "largest_move_of_a_host_atom_Å": 0.76, "the_cell's_moment_μB": 1, "moment_on_the_guest_μB": 0.9, "highest_filled_orbital": {"eV": 2.74, "percent_on_the_guest": 81}, "lowest_empty_orbital": {"eV": 4.91, "percent_on_the_guest": 87}}, "+2": {"nearest_atoms_Å": {"F": [2.1, 2.1, 2.1, 2.1, 2.1, 2.1, 2.1, 2.1]}, "guest_off_its_site_Å": 0.0, "largest_move_of_a_host_atom_Å": 0.26, "the_cell's_moment_μB": 2, "moment_on_the_guest_μB": 1.82, "highest_filled_orbital": {"eV": 2.73, "percent_on_the_guest": 84}, "lowest_empty_orbital": {"eV": 5.46, "percent_on_the_guest": 90}}, "+1": {"nearest_atoms_Å": {"F": [2.11, 2.11, 2.11, 2.11, 2.11, 2.11, 2.69, 2.71]}, "guest_off_its_site_Å": 0.0, "largest_move_of_a_host_atom_Å": 0.35, "the_cell's_moment_μB": 3, "moment_on_the_guest_μB": 2.69, "highest_filled_orbital": {"eV": 4.33, "percent_on_the_guest": 86}, "lowest_empty_orbital": {"eV": 6.86, "percent_on_the_guest": 90}}, "0": {"nearest_atoms_Å": {"F": [2.29, 2.29, 2.29, 2.29, 2.3, 2.3, 2.3, 2.3]}, "guest_off_its_site_Å": 0.0, "largest_move_of_a_host_atom_Å": 0.06, "the_cell's_moment_μB": 0, "highest_filled_orbital": {"eV": 6.52, "percent_on_the_guest": 92}, "lowest_empty_orbital": {"eV": 8.42, "percent_on_the_guest": 19}}}}, "HSE06": {"moments_and_shares": "Hirshfeld's and Voronoi's, in our DFT code", "nearest_atoms_of_the_replaced_atom_Å": {"F": [2.35, 2.35, 2.35, 2.35, 2.35, 2.35, 2.35, 2.35]}, "by_charge": {"+4": {"nearest_atoms_Å": {"F": [1.89, 1.89, 1.9, 1.9, 1.97, 1.97, 1.97, 1.97]}, "guest_off_its_site_Å": 0.03, "largest_move_of_a_host_atom_Å": 0.85, "the_cell's_moment_μB": 0, "highest_filled_orbital": {"eV": -0.24, "percent_on_the_guest": 0}, "lowest_empty_orbital": {"eV": 4.39, "percent_on_the_guest": 63}}, "+3": {"nearest_atoms_Å": {"F": [1.98, 1.98, 1.98, 1.98, 1.99, 1.99, 2.0, 2.0]}, "guest_off_its_site_Å": 0.03, "largest_move_of_a_host_atom_Å": 0.76, "the_cell's_moment_μB": 1, "moment_on_the_guest_μB": 0.81, "highest_filled_orbital": {"eV": 3.15, "percent_on_the_guest": 65}, "lowest_empty_orbital": {"eV": 6.79, "percent_on_the_guest": 68}}, "+2": {"nearest_atoms_Å": {"F": [2.09, 2.09, 2.09, 2.09, 2.09, 2.09, 2.09, 2.09]}, "guest_off_its_site_Å": 0.0, "largest_move_of_a_host_atom_Å": 0.27, "the_cell's_moment_μB": 2, "moment_on_the_guest_μB": 1.67, "highest_filled_orbital": {"eV": 3.41, "percent_on_the_guest": 70}, "lowest_empty_orbital": {"eV": 7.57, "percent_on_the_guest": 71}}, "+1": {"nearest_atoms_Å": {"F": [2.09, 2.09, 2.1, 2.1, 2.1, 2.1, 2.7, 2.71]}, "guest_off_its_site_Å": 0.0, "largest_move_of_a_host_atom_Å": 0.35, "the_cell's_moment_μB": 3, "moment_on_the_guest_μB": 2.5, "highest_filled_orbital": {"eV": 4.9, "percent_on_the_guest": 72}, "lowest_empty_orbital": {"eV": 8.89, "percent_on_the_guest": 70}}, "0": {"no_atom_moved_in_this_functional": true, "nearest_atoms_Å": {"F": [2.29, 2.29, 2.29, 2.29, 2.3, 2.3, 2.3, 2.3]}, "guest_off_its_site_Å": 0.0, "largest_move_of_a_host_atom_Å": 0.06, "the_cell's_moment_μB": 0, "highest_filled_orbital": {"eV": 7.03, "percent_on_the_guest": 75}, "lowest_empty_orbital": {"eV": 9.86, "percent_on_the_guest": 4}}}}, "DD-RSH-CAM": {"moments_and_shares": "Hirshfeld's and Voronoi's, in our DFT code", "nearest_atoms_of_the_replaced_atom_Å": {"F": [2.35, 2.35, 2.35, 2.35, 2.35, 2.35, 2.35, 2.35]}, "by_charge": {"+4": {"nearest_atoms_Å": {"F": [1.87, 1.87, 1.87, 1.88, 1.94, 1.94, 1.94, 1.94]}, "guest_off_its_site_Å": 0.01, "largest_move_of_a_host_atom_Å": 0.84, "the_cell's_moment_μB": 0, "highest_filled_orbital": {"eV": -0.22, "percent_on_the_guest": 0}, "lowest_empty_orbital": {"eV": 8.57, "percent_on_the_guest": 64}}, "+3": {"nearest_atoms_Å": {"F": [1.96, 1.96, 1.96, 1.96, 1.97, 1.97, 1.98, 1.98]}, "guest_off_its_site_Å": 0.02, "largest_move_of_a_host_atom_Å": 0.78, "the_cell's_moment_μB": 1, "moment_on_the_guest_μB": 0.82, "highest_filled_orbital": {"eV": 3.58, "percent_on_the_guest": 66}, "lowest_empty_orbital": {"eV": 11.22, "percent_on_the_guest": 68}}, "+2": {"nearest_atoms_Å": {"F": [2.07, 2.07, 2.07, 2.07, 2.07, 2.07, 2.07, 2.07]}, "guest_off_its_site_Å": 0.0, "largest_move_of_a_host_atom_Å": 0.29, "the_cell's_moment_μB": 2, "moment_on_the_guest_μB": 1.69, "highest_filled_orbital": {"eV": 3.91, "percent_on_the_guest": 71}, "lowest_empty_orbital": {"eV": 12.15, "percent_on_the_guest": 70}}, "+1": {"nearest_atoms_Å": {"F": [2.08, 2.08, 2.09, 2.09, 2.09, 2.09, 2.72, 2.73]}, "guest_off_its_site_Å": 0.0, "largest_move_of_a_host_atom_Å": 0.37, "the_cell's_moment_μB": 3, "moment_on_the_guest_μB": 2.54, "highest_filled_orbital": {"eV": 5.55, "percent_on_the_guest": 74}, "lowest_empty_orbital": {"eV": 13.5, "percent_on_the_guest": 66}}, "0": {"nearest_atoms_Å": {"F": [2.28, 2.28, 2.29, 2.29, 2.29, 2.29, 2.29, 2.29]}, "guest_off_its_site_Å": 0.01, "largest_move_of_a_host_atom_Å": 0.07, "the_cell's_moment_μB": 0, "highest_filled_orbital": {"eV": 8.11, "percent_on_the_guest": 77}, "lowest_empty_orbital": {"eV": 13.82, "percent_on_the_guest": 3}}}}}, "structure": {"host": {"relaxed_in": "r²SCAN", "relaxed_by": "our DFT code", "cell": {"a": 5.438}, "sites": [["Ca", "4a", 0, 0, 0], ["F", "8c", 0.25, 0.25, 0.25]], "starting_structure": "a measured one from the Crystallography Open Database"}, "defect_in_r²SCAN": {"supercell_vectors_Å": [[-2.719, 5.438, 8.157], [8.157, 5.438, 2.719], [-8.157, 5.438, -2.719]], "the_16_nearest_atoms_from_the_guest_by_charge_Å": {"+4": [["F", -1.26, -0.57, -1.3], ["F", -1.28, 0.61, 1.26], ["F", 1.3, 0.68, -1.22], ["F", 1.25, -0.72, 1.26], ["F", -0.87, -1.59, 0.79], ["F", -0.81, 1.62, -0.8], ["F", 0.84, -1.55, -0.9], ["F", 0.87, 1.52, 0.93], ["Ca", 2.76, 2.86, -0.02], ["Ca", -0.02, -2.85, 2.78], ["Ca", 2.78, -2.85, -0.06], ["Ca", -0.04, -2.85, -2.8], ["Ca", 0.03, 2.87, 2.8], ["Ca", -2.82, 2.87, 0.0], ["Ca", -0.09, 2.87, -2.81], ["Ca", -2.84, -2.86, 0.05]], "+3": [["F", -1.55, -0.75, 0.99], ["F", 1.54, -0.77, -0.99], ["F", 1.46, 0.76, 1.11], ["F", -1.46, 0.78, -1.11], ["F", 0.72, -1.53, 1.06], ["F", -0.8, 1.53, 1.02], ["F", -0.74, -1.52, -1.07], ["F", 0.82, 1.52, -1.02], ["Ca", -2.76, 2.76, 0.03], ["Ca", 2.76, 2.76, -0.02], ["Ca", -2.73, -2.8, 0.03], ["Ca", 2.73, -2.8, -0.02], ["Ca", -0.01, 2.82, -2.79], ["Ca", 0.01, 2.82, 2.8], ["Ca", 2.88, -0.05, -2.77], ["Ca", -2.88, -0.05, 2.78]], "+2": [["F", 1.21, 1.21, 1.21], ["F", 1.21, -1.22, 1.21], ["F", 1.21, -1.21, -1.21], ["F", -1.22, -1.21, 1.2], ["F", -1.21, 1.21, -1.21], ["F", -1.21, -1.21, -1.21], ["F", 1.21, 1.22, -1.21], ["F", -1.21, 1.22, 1.21], ["Ca", 2.73, 0.0, 2.76], ["Ca", 0.01, 2.76, 2.74], ["Ca", 0.02, -2.76, 2.74], ["Ca", 2.76, 0.0, -2.74], ["Ca", -2.76, 0.0, 2.73], ["Ca", -0.02, -2.75, -2.74], ["Ca", -2.74, 0.0, -2.76], ["Ca", -0.02, 2.76, -2.74]], "+1": [["F", -1.26, -1.12, -1.27], ["F", 1.26, 1.12, 1.27], ["F", 1.14, 1.26, -1.25], ["F", -1.25, 1.26, 1.14], ["F", -1.13, -1.27, 1.25], ["F", 1.25, -1.27, -1.14], ["F", 1.54, -1.57, 1.55], ["F", -1.54, 1.58, -1.56], ["Ca", 0.01, 2.72, 2.73], ["Ca", 0.0, -2.72, -2.73], ["Ca", -2.74, 0.0, 2.72], ["Ca", 2.74, -0.01, -2.72], ["Ca", -2.73, -2.74, 0.01], ["Ca", 2.74, 2.73, -0.01], ["Ca", -2.73, 2.76, -0.03], ["Ca", -2.74, 0.05, -2.75]], "0": [["F", -1.32, -1.33, 1.32], ["F", -1.32, 1.33, 1.33], ["F", -1.32, 1.33, -1.33], ["F", -1.32, -1.33, -1.33], ["F", 1.33, 1.33, 1.32], ["F", 1.33, -1.33, 1.32], ["F", 1.33, 1.32, -1.33], ["F", 1.33, -1.33, -1.33], ["Ca", -2.7, 2.7, 0.0], ["Ca", -2.7, -2.7, 0.0], ["Ca", 0.0, 2.7, 2.7], ["Ca", 0.0, -2.7, 2.7], ["Ca", 0.0, 2.7, -2.71], ["Ca", -2.7, 0.0, 2.71], ["Ca", -2.71, 0.0, -2.7], ["Ca", 2.71, 2.7, 0.0]]}}}, "notes": {"on all the methods": ["Charges from +4 to 0 were calculated, in a supercell of 60 atoms whose images lie 10.2 Å apart. There, at one mean-value k-point, away from Γ, VASP relaxed 64 defect structures with PBEsol, and then, with r²SCAN, the best at each charge that the defect held. A relaxation stops, often at its first step in the second functional, once it is predicted to gain under 4 meV more in the first or 8 meV in the second (16 after its first step), and that gain is counted. One that runs out of steps may have up to 50 meV left. The size correction (after Kumagai and Oba) uses a static permittivity of 7.2. Of the structures in PBEsol, 36 began from random distortions, at charges of +4, +3, +2, +1 and 0. Where PBEsol left other forms near the best there, the lowest few were relaxed in r²SCAN too. Last, six in PBEsol began from the best structure of a nearby charge. That stage, with its finds carried to nearby charges, lowered the first supercell's own state by 0.14 eV at +4.", "Only the nearest neighbours are listed, so longer bonds may be left out.", "Every value leaves out spin–orbit coupling, which in r²SCAN hardly changes the host's gap. It is strong in the 5d shell of W, so any level or spin that involves that shell is less sure.", "The host was relaxed with its symmetry kept. On a coarser k-mesh that both codes took, VASP's gap with the supercell's PAW files differs from our DFT code's in HSE06 by −0.006 eV (−0.1%), and in DD-RSH-CAM by −0.030 eV (−0.2%).", "DD-RSH-CAM's share of exact exchange comes from the electronic permittivity in r²SCAN, and wasn't made self-consistent. Fitted to the screening in the random-phase approximation on r²SCAN's bands, its inverse range is 1.51 Å⁻¹.", "The search can still miss a lower structure. In 91 settled defects of a random sample, twelve further random starting structures at each charge that they held lowered the least energy at some Fermi level by over 0.1 eV in 11, in r²SCAN's first supercell. The median of those falls was 0.4 eV (17% of the gap), and the largest 1.9 eV. Counting unstable charges too, 27 of 424 states fell by over 0.1 eV. This record's values include no such further random structures.", "At a charge of +4, the stage with random starts replaced the search's earlier state, for a gain of under 0.5 eV. That earlier state didn't go on to any larger supercell or hybrid, where it could be the lower. ", "To scale any error here, 0.1 eV is 1.1% of this crystal's gap in HSE06. The tests and other runs of ours that the methods' notes cite mostly used earlier builds of the programs."], "on r²SCAN": ["In r²SCAN the two codes differ on the level (+4/+3) by 0.27 eV, or 3% of the gap.", "In r²SCAN the two codes differ on the level (+3/+2) by 0.30 eV, or 3% of the gap.", "In r²SCAN the two codes differ on the level (+1/0) by 0.22 eV, or 2% of the gap.", "Aligned by the mean electrostatic potential, HSE06's valence-band top lies 1.04 eV below r²SCAN's, and its conduction-band bottom 0.37 eV above r²SCAN's, whose gap is 8.04 eV with the supercell's settings. Unless it is said below, a deep level stays put while those edges move, so its depth changes by that edge's shift.", "With r²SCAN, VASP also relaxed the states that are stable or nearly so in a larger supercell, of 117 atoms whose images lie 12.8 Å apart, and corrected them likewise. That changed their energies by +0.88 eV at +4, +0.52 eV at +3, +0.02 eV at +2, +0.02 eV at +1 and 0.00 eV at 0. The results include those changes, while the structures and the relaxation that follows a capture are the first cell's. Any other charge takes the change of the nearest one that was repeated. Counting from the valence-band top, the first cell alone gave (+4/+3) at 1.91 eV; (+3/+2) at 3.51 eV; (+2/+1) at 5.63 eV; (+1/0) at 7.56 eV. A still larger cell might move (+4/+3) and (+3/+2) by up to as much again, either way.", "At a charge of +4, it has 8 F at 1.90 to 1.98 Å, where Ca had 8 F at 2.35 Å, and 8 F atoms have moved 0.6 to 0.9 Å off their sites. At a charge of +3, with one unpaired electron and 92% of the atoms' spin on one W, it has 8 F at 2.00 Å, where Ca had 8 F at 2.35 Å, and 8 F atoms have moved 0.6 to 0.8 Å off their sites. At a charge of +2, with two unpaired electrons and 93% of the atoms' spin on one W, it has 8 F at 2.10 Å, where Ca had 8 F at 2.35 Å. At a charge of +1, with three unpaired electrons and 94% of the atoms' spin on one W, it has 6 F at 2.11 Å, where Ca had 8 F at 2.35 Å (of which 2 F are now 2.70 Å away). At a charge of 0, it has 8 F at 2.30 Å, where Ca had 8 F at 2.35 Å.", "At a charge of +1 the defect can capture a hole from the valence-band top, which frees 5.62 eV. The atoms then move, by 4.4 amu^½ Å in mass-weighted distance, and give 2.73 eV to phonons, so the emission peaks at 2.90 eV. Of that relaxation, 0.67 eV is the correction for the cell's size, mostly for the ions' polarisation beyond it. The motion and its forces are only those within the cell. By the forces that set off that motion, the phonons' mean energy is 37 meV, and so the Huang–Rhys factor is 73. That makes the band 0.75 eV wide at half its height in the cold, and 0.96 eV at 300 K. The two states' parabolas cross 0.77 eV up, which is the classical barrier to capture without light. Any error in HSE06's gap passes into these energies. Stiff modes rule the phonons' mean energy, so the Huang–Rhys factor is a lower bound. This isn't the light of a transition within W's own d or f shells, which wasn't calculated. The hole is taken from its band's edge, though by this method it first traps itself in this crystal, by 1.76 eV, which would lower the zero-phonon line by as much. In our tests of an earlier version of this method in GaN, emission peaks were 0.15 to 0.9 eV too low, or 4 to 26% of its gap.", "Where W has a partly filled d or f shell, its levels are less sure, since r²SCAN misplaces such a shell. No run was made at a negative charge, since the search stops where PBEsol shows no level of the defect's own for more electrons, so such a state isn't ruled out.", "F₂ is taken as no richer than at 1000 K and 1 bar, and all else is at 0 K. With the Fermi level less than 4.30 eV above the valence-band top its energy is below zero, so it would form until it had pushed the Fermi level back.", "The size correction reaches 4.0 eV in the first supercell, so the energy at a charge of +4 and +3 is less sure. By this method, the last hole at a charge of +4 is bound hardly more deeply, if at all, than one that traps itself in the perfect crystal, which gains 1.76 eV with its self-interaction avoided. So it may belong or pass to the host, and that charge may not be stable. HSE06 often makes so wide a gap too narrow, by a few tenths of an eV or, in the widest, by over 2 eV, so levels may lie further from one edge or both than is given, and one just inside the true gap may be missed. The edges' error also passes into the formation energies of charged states, and of those with a shallow or localised carrier.", "The chemical potentials rest on energies at 0 K in r²SCAN, by our DFT code, of the elements, the host and any competing phases, each relaxed within its symmetry and searched for lower magnetic states in small cells. Those phases were picked from lists of known and predicted crystals by earlier calculations and learned potentials' estimates, so one may have been missed. Unmeasured cells that seem to be only the host with a little of the guest weren't counted.", "The potentials depend on a compound that is made of molecules, and is counted as a solid at 0 K. If it's a gas in a real growth, the defect's cost could differ by an eV or more."], "on HSE06": ["Our DFT code then relaxed the perfect cell and five of the defect's structures in HSE06, on the same lattice. The perfect cell's atoms hardly moved. The valence-band top is the perfect cell's highest level, moved by HSE06's step from its k-point to the true top, and the gap of 9.4 eV is HSE06's by our DFT code.", "At each structure's end our DFT code searched for a lower electronic state, with the net spin free. The atoms were held in that search, so it can miss a state that is lower only once they have moved. For the states that count it found none more than 0.03 eV lower.", "With r²SCAN, VASP also relaxed the states that are stable or nearly so in a larger supercell, of 117 atoms whose images lie 12.8 Å apart, and corrected them likewise. That changed their energies by +0.88 eV at +4, +0.52 eV at +3, +0.02 eV at +2, +0.02 eV at +1 and 0.00 eV at 0. HSE06 wasn't run in that cell, and its energies at those charges are given the same changes. A still larger cell might move a level by up to as much again, either way. Any other charge takes the change of the nearest one that was repeated.", "As the Fermi level rises through the gap, the defect's charge goes from +4 to +3, then +2, then +1, then 0. (+4/+3) lies 1.70 eV above the valence-band top and 7.74 eV below the conduction-band bottom. (+3/+2) lies 3.26 eV above the valence-band top and 6.18 eV below the conduction-band bottom. (+2/+1) lies 5.77 eV above the valence-band top and 3.68 eV below the conduction-band bottom. (+1/0) lies 7.87 eV above the valence-band top and 1.58 eV below the conduction-band bottom. No negative state was found to be stable in the gap.", "Counting from the valence-band top, the study from r²SCAN's energies, in the same gap, has (+4/+3) at 1.55 eV; (+3/+2) at 3.01 eV; (+2/+1) at 5.62 eV; (+1/0) at 7.54 eV.", "At a charge of +4, it has 8 F at 1.89 to 1.97 Å, where Ca had 8 F at 2.35 Å, and 8 F atoms have moved 0.7 to 0.8 Å off their sites. At a charge of +3, with one unpaired electron and 81% of the atoms' spin on one W, it has 8 F at 1.99 Å, where Ca had 8 F at 2.35 Å, and 8 F atoms have moved 0.6 to 0.8 Å off their sites. At a charge of +2, with two unpaired electrons and 83% of the atoms' spin on one W, it has 8 F at 2.09 Å, where Ca had 8 F at 2.35 Å. At a charge of +1, with three unpaired electrons and 83% of the atoms' spin on one W, it has 6 F at 2.10 Å, where Ca had 8 F at 2.35 Å (of which 2 F are now 2.71 Å away). At a charge of 0, it has 8 F at 2.30 Å, where Ca had 8 F at 2.35 Å.", "The defect's own relaxation in HSE06 gained 0.03 eV at +4, 0.02 eV at +3, 0.03 eV at +2, 0.02 eV at +1 and 0.00 eV at 0.", "At a charge of +1 the defect can capture a hole from the valence-band top, which frees 5.77 eV. The atoms then move, by 4.5 amu^½ Å in mass-weighted distance, and give 2.72 eV to phonons, so the emission peaks at 3.05 eV. Of that relaxation, 0.76 eV is the correction for the cell's size, mostly for the ions' polarisation beyond it. The motion and its forces are only those within the cell. By the forces that set off that motion, the phonons' mean energy is 38 meV, and so the Huang–Rhys factor is 72. That makes the band 0.75 eV wide at half its height in the cold, and 0.96 eV at 300 K. The two states' parabolas cross 0.85 eV up, which is the classical barrier to capture without light. Any error in HSE06's gap passes into these energies. Stiff modes rule the phonons' mean energy, so the Huang–Rhys factor is a lower bound. This isn't the light of a transition within W's own d or f shells, which wasn't calculated. This hybrid's light, as it's calculated here, wasn't checked against measurement.", "Where W has a partly filled d or f shell, its levels are less sure, since its starting structures and spins come from semilocal functionals, and a hybrid too can misplace such a shell. No run was made at a negative charge, since the search stops where PBEsol shows no level of the defect's own for more electrons, so such a state isn't ruled out.", "In the study in r²SCAN, the last hole at a charge of +4 is bound hardly more deeply, if at all, than one that traps itself in the perfect crystal, which gains 1.76 eV with its self-interaction avoided. So it may belong or pass to the host, and that charge may not be stable. HSE06 often makes so wide a gap too narrow, by a few tenths of an eV or, in the widest, by over 2 eV, so levels may lie further from one edge or both than is given, and one just inside the true gap may be missed."], "on DD-RSH-CAM": ["Our DFT code then relaxed the perfect cell and five of the defect's structures in DD-RSH-CAM, on the same lattice. The perfect cell's atoms hardly moved. The valence-band top is the perfect cell's highest level, moved by DD-RSH-CAM's step from its k-point to the true top, and the gap of 13.3 eV is DD-RSH-CAM's by our DFT code. DD-RSH-CAM's share of exact exchange falls from 100% at short range to 46% at long range, which is the inverse of the crystal's electronic permittivity, and is half way between at 0.3 Å.", "At each structure's end our DFT code searched for a lower electronic state, with the net spin free. The atoms were held in that search, so it can miss a state that is lower only once they have moved. For the states that count it found none more than 0.03 eV lower.", "With r²SCAN, VASP also relaxed the states that are stable or nearly so in a larger supercell, of 117 atoms whose images lie 12.8 Å apart, and corrected them likewise. That changed their energies by +0.88 eV at +4, +0.52 eV at +3, +0.02 eV at +2, +0.02 eV at +1 and 0.00 eV at 0. DD-RSH-CAM wasn't run in that cell, and its energies at those charges are given the same changes. A still larger cell might move a level by up to as much again, either way. Any other charge takes the change of the nearest one that was repeated.", "As the Fermi level rises through the gap, the defect's charge goes from +4 to +3, then +2, then +1, then 0. (+4/+3) lies 4.03 eV above the valence-band top and 9.31 eV below the conduction-band bottom. (+3/+2) lies 5.79 eV above the valence-band top and 7.55 eV below the conduction-band bottom. (+2/+1) lies 8.36 eV above the valence-band top and 4.99 eV below the conduction-band bottom. (+1/0) lies 10.90 eV above the valence-band top and 2.44 eV below the conduction-band bottom. No negative state was found to be stable in the gap.", "Counting from the valence-band top, the study from r²SCAN's energies, in HSE06's gap of 9.4 eV, has (+4/+3) at 1.55 eV; (+3/+2) at 3.01 eV; (+2/+1) at 5.62 eV; (+1/0) at 7.54 eV. That puts (+4/+3) 7.89 eV, (+3/+2) 6.44 eV, (+2/+1) 3.82 eV and (+1/0) 1.90 eV below HSE06's conduction-band bottom.", "At a charge of +4, it has 8 F at 1.87 to 1.94 Å, where Ca had 8 F at 2.35 Å, and 8 F atoms have moved 0.7 to 0.8 Å off their sites. At a charge of +3, with one unpaired electron and 83% of the atoms' spin on one W, it has 8 F at 1.97 Å, where Ca had 8 F at 2.35 Å, and 8 F atoms have moved 0.7 to 0.8 Å off their sites. At a charge of +2, with two unpaired electrons and 84% of the atoms' spin on one W, it has 8 F at 2.07 Å, where Ca had 8 F at 2.35 Å. At a charge of +1, with three unpaired electrons and 85% of the atoms' spin on one W, it has 6 F at 2.08 Å, where Ca had 8 F at 2.35 Å (of which 2 F are now 2.73 Å away). At a charge of 0, it has 8 F at 2.29 Å, where Ca had 8 F at 2.35 Å.", "The defect's own relaxation in DD-RSH-CAM gained 0.23 eV at +4, 0.13 eV at +3, 0.10 eV at +2, 0.06 eV at +1 and 0.00 eV at 0.", "At a charge of +3 the defect can capture an electron from the conduction-band bottom, which frees 7.55 eV. The atoms then move, by 7.8 amu^½ Å in mass-weighted distance, and give 3.42 eV to phonons, so the emission peaks at 4.13 eV. That relaxation includes its change of +0.27 eV from the first supercell to the larger one in r²SCAN, since that cell changed the two charges' energies unequally. Of the first supercell's 3.15 eV, 0.48 eV is the correction for the cell's size, mostly for the ions' polarisation beyond it. The motion and its forces are only those within the cell. By the forces that set off that motion, the phonons' mean energy is 51 meV, and so the Huang–Rhys factor is 66. That makes the band 0.99 eV wide at half its height in the cold, and 1.13 eV at 300 K. The two states' parabolas cross 1.2 eV up, which is the classical barrier to capture without light. Any error in DD-RSH-CAM's gap passes into these energies. Stiff modes rule the phonons' mean energy, so the Huang–Rhys factor is a lower bound. This isn't the light of a transition within W's own d or f shells, which wasn't calculated. This hybrid's light, as it's calculated here, wasn't checked against measurement.", "Where W has a partly filled d or f shell, its levels are less sure, since its starting structures and spins come from semilocal functionals, and a hybrid too can misplace such a shell. No run was made at a negative charge, since the search stops where PBEsol shows no level of the defect's own for more electrons, so such a state isn't ruled out.", "In the study in r²SCAN, the last hole at a charge of +4 is bound hardly more deeply, if at all, than one that traps itself in the perfect crystal, which gains 1.76 eV with its self-interaction avoided. So it may belong or pass to the host, and that charge may not be stable. In our tests on seven alkali halides, DD-RSH-CAM's gap was within 0.45 eV of the measured one in five, and 0.8 and 1.3 eV too wide in the two fluorides. So this gap may be too wide, and levels may lie nearer one edge or both than is given."]}, "run_times": ["HSE06 single point, with a search for lower states, in our DFT code, 2 runs (60 atoms): 194 to 320 s each on 8 vCPUs (AMD EPYC).", "HSE06 relaxation, with a search for lower states, in our DFT code, 6 runs (60 atoms): 82 to 1,349 s each on 8 vCPUs (AMD EPYC, Intel Xeon).", "HSE06 band edges of the host in our DFT code (3 atoms): 7 s on 16 vCPUs (AMD EPYC).", "DD-RSH-CAM single point, with a search for lower states, in our DFT code, 2 runs (60 atoms): 270 to 603 s each on 8 vCPUs (AMD EPYC).", "DD-RSH-CAM relaxation, with a search for lower states, in our DFT code, 6 runs (60 atoms): 139 to 2,863 s each on 8 vCPUs (AMD EPYC, Intel Xeon).", "DD-RSH-CAM band edges of the host in our DFT code (3 atoms): 8 s on 16 vCPUs (AMD EPYC).", "HSE06 single point of a reference in our DFT code, 2 runs (1 atoms): 13 to 19 s each on 8 vCPUs (AMD EPYC).", "r²SCAN single point, with a search for lower states, in our DFT code, 6 runs (60 atoms): 30 to 284 s each on 8 vCPUs (AMD EPYC, Intel Xeon).", "r²SCAN single point of a reference in our DFT code, 2 runs (1 atoms): 3 to 5 s each on 8 vCPUs (AMD EPYC).", "G₀W₀ of the host in our DFT code (3 atoms): 6 s on 16 vCPUs (AMD EPYC).", "G₀W₀ of a doped supercell in our DFT code (60 atoms): 84 s on 16 vCPUs (Intel Xeon)."]}